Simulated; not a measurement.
{"material": "amorphous Zr₀.₉P₀.₁O₂.₀₅ on 4H-SiC", "family": "amorphous insulators on GaN and silicon carbide", "design": {"channel": "4H-SiC", "host": "Zr", "guest": "P", "share": 0.1, "nitrogen": 0}, "what": "one cell of amorphous Zr₀.₉P₀.₁O₂.₀₅", "formula": "Zr31O72P4", "method": "Quenched from the melt with the learned potential PET-MAD, which also gave the vibrations, and relaxed with its cell in r²SCAN (our DFT code). The gap with vibrations is from one snapshot, so its difference from the gap at rest is noisy. A gap is at Γ. It passes over one filled level for every 20 anions, and up to as many empty ones that are spread over fewer than ten atoms. The optical permittivity is from r²SCAN in VASP.", "check_against_measurements": {"summary": "Barriers for holes were compared with 18 photoemission values from three groups, mostly of simple oxides on GaN. A change of insulator within one group's values was 0.63 eV off, against 1.03 eV for predicting no change, but among the metal oxides alone it was hardly better than predicting no change. Barriers for electrons failed the same check (1.6 eV off, no better than no change), and oxynitrides, the interface's own dipole and the other properties are unchecked.", "properties": {"barrier for holes": {"bar": "missed, with an error in a change of 0.63 eV, where 0.5 was allowed and predicting no change gives 1.03", "least_change_taken_as_resolved": "0.65 eV"}}, "failed": {"barrier for electrons": "an error in a change of 1.63 eV, against a bar of 0.50 and 1.60 for predicting no change"}}, "known_limit": "Against 12 measured cases on GaN and SiC, ten of this method's conduction edges were within about 0.8 eV, as often high as low. MgO's was about 3 eV too low, and that of an oxide of Al and Ti 1.5 eV too high. So a change in the barrier for electrons between insulators was no better than predicting none.", "caveats": ["By our own rule, a cell is partly crystallised if its cations' strongest Bragg peak is over half a perfect crystal's. Glassy ones have 0.15 to 0.4 of it, and some lie between.", "The hybrid's gaps of these glasses can miss those of real films by about 2 eV either way. Silica's is 9.9 eV against a measured 8.9 (Afanas'ev and Stesmans, 2000), and MgO's barriers on GaN are 2.3 eV for holes and 0.1 for electrons, against a measured 1.2 and 2.8 (Supardan and colleagues, 2019)."], "quench_ps": 14.7, "partly_crystallised": false, "density_g_cm3": 4.7, "optical_permittivity_zz": 4.069, "gap_ev": {"r2scan": 4.513, "hse06": 5.616, "dielectric_dependent_pbe0": 6.344, "dielectric_dependent_pbe0_with_vibrations": 5.925}, "cations": {"P": {"anions_around": 4.0, "median_bond_angstrom": 1.537}, "Zr": {"anions_around": 6.355, "median_bond_angstrom": 2.128}}, "largest_force_left_ev_angstrom": 0.052, "structure_from_learned_potential": {"lattice_angstrom": [[11.338, 0.0, 0.0], [0.0, 11.338, 0.0], [0.0, 0.0, 11.338]], "sites_fractional": [["Zr", 0.7005, 0.4828, 0.7582], ["Zr", 0.9127, 0.5481, 0.0208], ["P", 0.8897, 0.7064, 0.8005], ["O", 0.6741, 0.8301, 0.6963], ["O", 0.5016, 0.7603, 0.5367], ["Zr", 0.3932, 0.3633, 0.8865], ["O", 0.344, 0.0504, 0.8469], ["Zr", 0.2191, 0.4523, 0.2925], ["O", 0.3507, 0.7144, 0.1429], ["O", 0.7326, 0.3089, 0.7877], ["O", 0.1993, 0.2949, 0.6106], ["O", 0.1698, 0.6249, 0.2531], ["O", 0.3205, 0.5769, 0.7204], ["O", 0.9378, 0.8179, 0.7459], ["O", 0.0975, 0.5412, 0.6847], ["O", 0.5936, 0.6308, 0.7463], ["O", 0.3397, 0.1364, 0.1879], ["O", 0.1309, 0.0919, 0.6041], ["O", 0.7743, 0.7798, 0.4998], ["Zr", 0.448, 0.9398, 0.459], ["O", 0.5495, 0.1852, 0.9303], ["Zr", 0.134, 0.3113, 0.0016], ["O", 0.4964, 0.157, 0.3444], ["O", 0.6216, 0.9839, 0.4565], ["O", 0.2021, 0.8194, 0.7049], ["Zr", 0.8297, 0.807, 0.0889], ["Zr", 0.2218, 0.4736, 0.5979], ["Zr", 0.4137, 0.0939, 0.0258], ["O", 0.131, 0.4219, 0.4441], ["P", 0.3626, 0.1683, 0.3163], ["Zr", 0.5011, 0.8329, 0.1284], ["O", 0.522, 0.6886, 0.9986], ["O", 0.2934, 0.231, 0.9756], ["O", 0.8667, 0.9669, 0.0326], ["O", 0.3223, 0.5117, 0.9731], ["O", 0.3134, 0.0631, 0.3928], ["Zr", 0.2569, 0.8866, 0.8715], ["O", 0.2945, 0.6054, 0.4871], ["O", 0.8075, 0.0818, 0.2291], ["Zr", 0.817, 0.1816, 0.7038], ["Zr", 0.505, 0.0938, 0.7486], ["O", 0.9141, 0.2896, 0.5864], ["O", 0.1223, 0.0038, 0.813], ["O", 0.7059, 0.4905, 0.5745], ["Zr", 0.6965, 0.0483, 0.9923], ["Zr", 0.1434, 0.9689, 0.3767], ["O", 0.3804, 0.5268, 0.264], ["Zr", 0.6724, 0.1357, 0.3636], ["O", 0.0551, 0.8774, 0.4902], ["O", 0.4153, 0.8058, 0.7903], ["Zr", 0.8902, 0.2574, 0.196], ["O", 0.2073, 0.8527, 0.2575], ["O", 0.6712, 0.0831, 0.6757], ["O", 0.9865, 0.7125, 0.0846], ["O", 0.5592, 0.032, 0.1181], ["Zr", 0.6615, 0.6823, 0.5797], ["Zr", 0.5813, 0.7829, 0.8522], ["O", 0.587, 0.6698, 0.2287], ["O", 0.6332, 0.4811, 0.1374], ["O", 0.3151, 0.2867, 0.3521], ["O", 0.8452, 0.1001, 0.864], ["O", 0.9366, 0.3231, 0.3595], ["O", 0.7069, 0.2294, 0.5053], ["Zr", 0.1592, 0.7648, 0.108], ["O", 0.3773, 0.916, 0.0253], ["Zr", 0.2137, 0.1782, 0.7492], ["Zr", 0.1739, 0.5643, 0.8482], ["O", 0.294, 0.8383, 0.4736], ["O", 0.8046, 0.7338, 0.906], ["O", 0.6645, 0.8542, 0.0352], ["O", 0.0813, 0.1341, 0.3667], ["O", 0.773, 0.486, 0.9287], ["Zr", 0.0042, 0.0566, 0.9484], ["O", 0.2102, 0.7204, 0.9384], ["Zr", 0.0561, 0.9316, 0.6524], ["P", 0.6851, 0.5771, 0.2205], ["O", 0.8241, 0.6283, 0.7118], ["Zr", 0.3439, 0.7323, 0.6306], ["O", 0.5555, 0.4281, 0.85], ["Zr", 0.315, 0.7126, 0.3298], ["O", 0.7477, 0.218, 0.0579], ["O", 0.3966, 0.2428, 0.7419], ["O", 0.4517, 0.8495, 0.2988], ["O", 0.073, 0.4777, 0.9773], ["Zr", 0.7874, 0.3748, 0.4454], ["O", 0.5842, 0.9729, 0.8679], ["O", 0.7872, 0.8655, 0.256], ["Zr", 0.0651, 0.2522, 0.4913], ["O", 0.7267, 0.5289, 0.3384], ["O", 0.1279, 0.9229, 0.0183], ["O", 0.7903, 0.6313, 0.1506], ["O", 0.0697, 0.2096, 0.8585], ["O", 0.428, 0.0088, 0.6195], ["O", 0.8966, 0.4101, 0.1228], ["O", 0.4778, 0.3679, 0.0524], ["P", 0.8627, 0.9713, 0.294], ["O", 0.7277, 0.2909, 0.2911], ["O", 0.0156, 0.1822, 0.0773], ["Zr", 0.6501, 0.3501, 0.9934], ["O", 0.1541, 0.3565, 0.1703], ["O", 0.8977, 0.0244, 0.6409], ["O", 0.987, 0.6329, 0.8596], ["Zr", 0.4462, 0.5524, 0.0974], ["O", 0.8395, 0.0138, 0.42], ["O", 0.9891, 0.9463, 0.2603], ["Zr", 0.7537, 0.9368, 0.5776], ["O", 0.2192, 0.3798, 0.8243]]}, "structure_after_r2scan": {"lattice_angstrom": [[11.146, 0.236, -0.019], [0.236, 11.374, 0.083], [-0.019, 0.083, 11.443]], "sites_fractional": [["Zr", 0.7086, 0.4837, 0.7613], ["Zr", 0.9166, 0.5453, 0.0252], ["P", 0.8923, 0.7102, 0.7982], ["O", 0.6704, 0.8341, 0.6908], ["O", 0.5051, 0.7577, 0.5343], ["Zr", 0.41, 0.3445, 0.8923], ["O", 0.3269, 0.0496, 0.849], ["Zr", 0.2052, 0.4513, 0.286], ["O", 0.3495, 0.7079, 0.1478], ["O", 0.7745, 0.32, 0.8008], ["O", 0.2041, 0.2995, 0.6087], ["O", 0.1637, 0.6279, 0.2558], ["O", 0.3243, 0.5764, 0.7229], ["O", 0.9446, 0.8138, 0.7359], ["O", 0.1014, 0.5369, 0.6895], ["O", 0.5945, 0.6319, 0.7466], ["O", 0.3257, 0.1169, 0.1908], ["O", 0.1254, 0.1015, 0.6024], ["O", 0.7747, 0.788, 0.4959], ["Zr", 0.4501, 0.9291, 0.4617], ["O", 0.5229, 0.1667, 0.9227], ["Zr", 0.1319, 0.3043, 0.002], ["O", 0.4956, 0.1793, 0.3198], ["O", 0.6119, 0.004, 0.456], ["O", 0.2003, 0.8187, 0.7022], ["Zr", 0.8294, 0.8079, 0.0911], ["Zr", 0.2305, 0.4771, 0.5989], ["Zr", 0.401, 0.0815, 0.0262], ["O", 0.1425, 0.4343, 0.4459], ["P", 0.3589, 0.1662, 0.3091], ["Zr", 0.4977, 0.8252, 0.131], ["O", 0.5209, 0.681, 0.0004], ["O", 0.2986, 0.2375, 0.9992], ["O", 0.8617, 0.9664, 0.034], ["O", 0.3299, 0.4998, 0.9723], ["O", 0.3219, 0.0669, 0.398], ["Zr", 0.2518, 0.881, 0.869], ["O", 0.3027, 0.6109, 0.4926], ["O", 0.8229, 0.0985, 0.2266], ["Zr", 0.8142, 0.1821, 0.7038], ["Zr", 0.4963, 0.0799, 0.7482], ["O", 0.9159, 0.2853, 0.5802], ["O", 0.1102, 0.0008, 0.8095], ["O", 0.7128, 0.4941, 0.5794], ["Zr", 0.6872, 0.044, 0.9883], ["Zr", 0.146, 0.9746, 0.37], ["O", 0.3718, 0.5103, 0.2572], ["Zr", 0.6738, 0.1513, 0.3579], ["O", 0.0561, 0.8936, 0.4852], ["O", 0.4137, 0.8023, 0.7931], ["Zr", 0.9315, 0.2632, 0.2167], ["O", 0.2057, 0.8529, 0.2559], ["O", 0.6624, 0.0964, 0.6777], ["O", 0.9882, 0.7077, 0.0836], ["O", 0.5505, 0.0188, 0.1138], ["Zr", 0.6722, 0.6855, 0.5816], ["Zr", 0.5852, 0.7754, 0.8567], ["O", 0.5884, 0.6756, 0.2353], ["O", 0.6379, 0.4856, 0.1511], ["O", 0.2923, 0.2798, 0.3393], ["O", 0.8428, 0.0915, 0.8572], ["O", 0.9525, 0.355, 0.3678], ["O", 0.6993, 0.2397, 0.5011], ["Zr", 0.1615, 0.7623, 0.1079], ["O", 0.3689, 0.904, 0.0225], ["Zr", 0.2103, 0.1821, 0.7464], ["Zr", 0.1805, 0.5589, 0.8501], ["O", 0.2896, 0.8387, 0.4713], ["O", 0.8041, 0.7502, 0.8971], ["O", 0.6611, 0.8412, 0.0383], ["O", 0.066, 0.1451, 0.3547], ["O", 0.7723, 0.5134, 0.9292], ["Zr", 0.9995, 0.0545, 0.9492], ["O", 0.2108, 0.7148, 0.9386], ["Zr", 0.0541, 0.9365, 0.6491], ["P", 0.6891, 0.5813, 0.2292], ["O", 0.8274, 0.6325, 0.7114], ["Zr", 0.347, 0.7329, 0.6339], ["O", 0.5708, 0.4127, 0.8494], ["Zr", 0.3121, 0.7115, 0.3339], ["O", 0.7258, 0.2032, 0.0442], ["O", 0.3946, 0.235, 0.7399], ["O", 0.4474, 0.8464, 0.3004], ["O", 0.0793, 0.4758, 0.982], ["Zr", 0.7918, 0.3806, 0.451], ["O", 0.5836, 0.9613, 0.8652], ["O", 0.7828, 0.8828, 0.2493], ["Zr", 0.0718, 0.2594, 0.4893], ["O", 0.729, 0.536, 0.3489], ["O", 0.1216, 0.9177, 0.0154], ["O", 0.7979, 0.6292, 0.1607], ["O", 0.0697, 0.2106, 0.8623], ["O", 0.4198, 0.9894, 0.6237], ["O", 0.872, 0.3884, 0.0976], ["O", 0.5019, 0.3663, 0.0522], ["P", 0.8633, 0.9809, 0.2898], ["O", 0.753, 0.2972, 0.2937], ["O", 0.0234, 0.1737, 0.0779], ["Zr", 0.6802, 0.3642, 0.0075], ["O", 0.106, 0.3561, 0.1789], ["O", 0.8898, 0.0254, 0.635], ["O", 0.9875, 0.6326, 0.8637], ["Zr", 0.4473, 0.5439, 0.0969], ["O", 0.8314, 0.0188, 0.4145], ["O", 0.9915, 0.9439, 0.2618], ["Zr", 0.7456, 0.9426, 0.5734], ["O", 0.2262, 0.3705, 0.8292]]}, "run_times": ["r²SCAN and HSE06 on the channel's crystal in our DFT code (8 atoms): 8 s on 16 vCPUs (Intel Xeon).", "melt, quench and vibrations of the glass with PET-MAD, 6 runs (107 atoms): 3,050 to 3,135 s each on 4 vCPUs (AMD EPYC).", "r²SCAN relaxation of the glass in our DFT code, 6 runs (107 atoms): 244 to 1,217 s each on 16 vCPUs (AMD EPYC, Intel Xeon).", "levels of the glass in our DFT code, once with HSE06 and twice with dielectric-dependent PBE0, 6 runs (107 atoms): 232 to 484 s each on 16 vCPUs (AMD EPYC, Intel Xeon).", "melt and quench of the insulator on the channel with PET-MAD, 10 runs (287 atoms): 834 to 2,010 s each on 16 vCPUs (AMD EPYC, Intel Xeon).", "r²SCAN relaxation of the stack in our DFT code, 10 runs (383 atoms): 207 to 511 s each on 16 vCPUs (AMD EPYC, Intel Xeon)."]}